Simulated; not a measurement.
{"formula": "Li3BN2", "space_group": "P2_1/c", "property": "electric field gradients and quadrupole couplings", "method": {"name": "r²SCAN", "program": "dft", "known_error": "In our tests on 74 crystals, 83 quadrupole couplings of various elements lay typically 10% from the measured ones, and within 25% four times in five, though small ones can be far off."}, "notes": ["The gradients are for atoms at rest. Vzz is the tensor's principal value of largest size. A coupling is the size of eQVzz/h, for the isotope's tabulated quadrupole moment Q (Stone, IAEA, INDC(NDS)-0833, 2021). A site's number counts its element's sites in the structure's order.", "The remaining notes are on the crystal's structure and ground state.", "The gap in r²SCAN is typically 20 to 30% too narrow, by our tests."], "caution": "Some of these results are doubtful; see the notes after them.", "values": {"sites": {"Li1": {"Vzz_1e21_V_per_m2": 0.085, "asymmetry": 0.32, "isotope": "7Li", "quadrupole_coupling_size_MHz": 0.082, "highest_NQR_line_MHz": 0.042}, "Li2": {"Vzz_1e21_V_per_m2": 0.188, "asymmetry": 0.31, "isotope": "7Li", "quadrupole_coupling_size_MHz": 0.182, "highest_NQR_line_MHz": 0.092}, "Li3": {"Vzz_1e21_V_per_m2": -0.161, "asymmetry": 0.67, "isotope": "7Li", "quadrupole_coupling_size_MHz": 0.156, "highest_NQR_line_MHz": 0.083}, "B": {"Vzz_1e21_V_per_m2": -3.6, "asymmetry": 0.02, "Vzz_axis": "towards a neighbouring N", "isotope": "11B", "quadrupole_coupling_size_MHz": 3.53, "highest_NQR_line_MHz": 1.76}, "N1": {"Vzz_1e21_V_per_m2": -0.74, "asymmetry": 0.9, "isotope": "14N", "quadrupole_coupling_size_MHz": 0.368, "highest_NQR_line_MHz": 0.358}, "N2": {"Vzz_1e21_V_per_m2": 1.02, "asymmetry": 0.99, "isotope": "14N", "quadrupole_coupling_size_MHz": 0.502, "highest_NQR_line_MHz": 0.501}}}, "structure": {"cell": {"a": 5.105, "b": 7.039, "c": 6.722, "beta": 112.85}, "sites": [["Li", "4e", 0.2428, 0.2078, 0.3136], ["Li", "4e", 0.2487, 0.5126, 0.1247], ["Li", "4e", 0.2503, 0.5167, 0.5012], ["B", "4e", 0.2851, 0.6803, 0.8239], ["N", "4e", 0.0652, 0.5618, 0.7813], ["N", "4e", 0.4938, 0.2032, 0.1338]], "relaxed_in": "r²SCAN", "starting_structure": "a calculated one from the Materials Project"}, "ground_state": {"method": "r²SCAN", "program": "dft", "energy_above_hull_meV_per_atom": 0, "magnetic_order": "none"}, "notes_on_the_results": {"notes": ["Among the atoms of B, Vzz lies along 2 different directions.", "By Löwdin's projections, B's p orbital along the axis of Vzz holds 0.82 electrons, and the two across it 0.74 each on average. These counts move charge from anions to cations, so they compare only between sites with like neighbours, and to about 0.03 electron. In our tests an imbalance of under 0.2 electron followed the gradient poorly.", "Where the asymmetry is near 1, Vzz's sign and axis say little."]}, "run_times": {"this_property": ["r²SCAN single point with electric field gradients (24 atoms, 162 k-points): 5 s on 16 vCPUs (AMD EPYC).", "r²SCAN single point (24 atoms, 162 k-points): 9 s on 16 vCPUs (AMD EPYC).", "Together these used 3.7 vCPU-minutes."]}}